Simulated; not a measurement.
{"subject": "Segregation of P to the coincidence interface of Rh(111) with N-terminated WC-type TaN(0001)", "series": ["Guests at the coincidence interface of Rh(111) with N-terminated WC-type TaN(0001), in which the guest changes", "P at the interfaces of Rh (fcc), in which the other material or the faces that meet changes"], "method": "Plane-wave PAW r²SCAN, at a cutoff of 510 eV, with no spin–orbit coupling, zero-point energy or entropy. The periodic cell has 187 sites and one guest for every 1.00 nm² of the interface, 10.7 Å from its images. Its size is fixed, and its second interface, whose atoms are held, is 12.8 Å away across the Rh. The learned potential PET-MAD proposed forms at the interface from 72 starts. r²SCAN relaxed 8 of those forms, mostly the likeliest to be lowest. The perfect crystal, in a cell of 108 sites, was searched likewise. The starts had the guest both on sites and in holes, and an atom that it replaces goes to the perfect crystal. A guest beside a vacancy wasn't tried, and a large one may lie lower there. Nor was it tried on the sites of the TaN or inside that, where it may lie lower. Relaxations ran to 0.015 eV/Å, looser than the program's default, on 4 k-points with a Gaussian smearing of 0.25 eV. Each energy is a single point on 25 k-points, at a smearing of 0.15 eV, with a search for lower electronic states, extrapolated to no smearing. In those the program solves a few k-points and interpolates to the rest, which isn't its default, and the search's trials take a coarser mesh. The other cells' meshes are about as dense. The other methods are such single points on r²SCAN's lowest structures, scaled to their own volume of Rh: PBEsol (480 eV, lengths × 0.9943) and RPBE (480 eV, lengths × 1.0142). Neighbours are an element's atoms up to 1.25 times as far as its nearest. A segregation energy is a form's energy less that of the guest's lowest form in the perfect crystal, so a negative one means that the interface binds it. Whether the guest would dissolve or precipitate isn't tested.", "known_errors": "In our tests on 6 cases at interfaces, twice the area moved the lowest segregation energy by 0.04 eV on average (8% of the mean size, and at most 0.11 eV), and the change in the work of separation by 0.07 eV on average (8% of the mean size, and at most 0.18 eV). Harder searches on other potentials found a form over 0.05 eV lower, in the bulk or at the interface, in none of 20 random cases, and on the faces in 4 of 20. None of those tests had a compound wire or SiO2. ", "lab_check": "Too few measurements could be compared to pass or fail our segregation energies at interfaces. Against the only one, a loosely measured enthalpy at Al's interface with Al₂O₃, r²SCAN bound the guest too weakly, by 57% of the measured size.", "clean_interface": {"method": "r²SCAN", "surface_cells_of_wire_and_partner": [16, 13], "angle_between_their_shortest_lattice_vectors_deg": 13.9, "wire_strain_percent": 0, "partner_principal_strains_percent": [1.5, 1.5], "wire_thickness_A": 12.8, "partner_thickness_A": 10.0, "wire_atoms_in_a_full_layer": 16, "wire_atoms_added_at_the_interface": 0, "wires_outer_layers": [{"atoms": 16, "spacing_from_the_partners_first_layer_A": 1.81}], "pairs_across_the_interface": {"Rh-N": {"shortest_A": 1.97, "within_2.56_A": {"pairs_per_nm2": 19.0, "mean_A": 2.11}}, "Rh-Ta": {"shortest_A": 2.96, "within_3.74_A": {"pairs_per_nm2": 33.0, "mean_A": 3.38}}}, "work_of_separation_J_m2": 2.57, "work_of_parting_one_layer_within_the_wire_J_m2": 4.37, "found_by": "learned potentials' searches over translations and the number of the wire's atoms, with the lowest forms relaxed in r²SCAN. The orientation and termination were chosen, and the interface was kept sharp."}, "in_the_perfect_crystal": [{"form": "in place of Rh", "r²SCAN": {"site_without_the_guest": {"neighbours": "12 Rh at a mean 2.69 Å", "Voronoi_volume_A3": 13.7}, "guest_to_neighbours_A": {"Rh": [2.51, 2.52, 2.52, 2.54, 2.65, 2.65, 2.69, 2.69, 2.81, 2.82, 2.83, 2.85]}, "guest_Voronoi_volume_A3": 13.4, "largest_move_of_the_host_A": 0.03, "guest_Bader_charge_e": -0.08}}, {"form": "interstitial", "r²SCAN": {"nearest_site_of_the_clean_cell_A": 1.9, "guest_to_neighbours_A": {"Rh": [2.15, 2.15, 2.15, 2.15, 2.15, 2.15]}, "guest_Voronoi_volume_A3": 9.9, "largest_move_of_the_host_A": 0.25, "guest_Bader_charge_e": 0.57, "above_the_lowest_eV": 1.03}}], "at_the_interface": [{"form": "in place of Rh, 1.5 Å from the plane", "such_places_per_nm2": 3.0, "r²SCAN": {"site_without_the_guest": {"neighbours": "2 N at a mean 2.23 Å, 9 Rh at a mean 2.71 Å and 2 Ta at a mean 3.34 Å", "Voronoi_volume_A3": 12.9}, "guest_off_that_site_A": 0.72, "guest_to_neighbours_A": {"Rh": [2.27, 2.27, 2.28, 2.32, 2.35, 2.74, 2.83], "N": [2.86, 2.97, 3.54]}, "guest_Voronoi_volume_A3": 12.5, "largest_move_of_the_host_A": 0.52, "guest_Bader_charge_e": 0.2, "segregation_energy_eV": -0.93}}, {"form": "in place of Rh, 0.9 Å from the plane", "such_places_per_nm2": 3.0, "r²SCAN": {"site_without_the_guest": {"neighbours": "1 N at a mean 2.15 Å and 9 Rh at a mean 2.67 Å", "Voronoi_volume_A3": 13.0}, "guest_off_that_site_A": 0.56, "guest_to_neighbours_A": {"Rh": [2.32, 2.33, 2.33, 2.4, 2.4, 2.45, 2.87, 2.87], "N": [2.84, 3.11, 3.12]}, "guest_Voronoi_volume_A3": 12.6, "largest_move_of_the_host_A": 0.47, "guest_Bader_charge_e": 0.15, "segregation_energy_eV": -0.91}}, {"form": "in place of Rh, 1.5 Å from the plane", "such_places_per_nm2": 3.0, "r²SCAN": {"site_without_the_guest": {"neighbours": "2 N at a mean 2.38 Å and 9 Rh at a mean 2.70 Å", "Voronoi_volume_A3": 13.0}, "guest_off_that_site_A": 0.61, "guest_to_neighbours_A": {"Rh": [2.32, 2.32, 2.34, 2.35, 2.4, 2.43], "N": [2.82, 3.02, 3.06]}, "guest_Voronoi_volume_A3": 12.5, "largest_move_of_the_host_A": 0.53, "guest_Bader_charge_e": 0.17, "segregation_energy_eV": -0.9}}, {"form": "in place of Rh, 0.9 Å from the plane", "such_places_per_nm2": 3.0, "r²SCAN": {"site_without_the_guest": {"neighbours": "1 N at a mean 1.98 Å and 9 Rh at a mean 2.68 Å", "Voronoi_volume_A3": 12.9}, "guest_off_that_site_A": 0.45, "guest_to_neighbours_A": {"N": [1.73], "Rh": [2.38, 2.4, 2.41, 2.53, 2.55]}, "guest_Voronoi_volume_A3": 12.0, "largest_move_of_the_host_A": 0.23, "guest_Bader_charge_e": 0.75, "segregation_energy_eV": -0.53}}, {"form": "in place of Rh, 1.0 Å from the plane (the tightest site)", "such_places_per_nm2": 1.0, "r²SCAN": {"site_without_the_guest": {"neighbours": "1 N at a mean 1.97 Å and 9 Rh at a mean 2.67 Å", "Voronoi_volume_A3": 12.7}, "guest_to_neighbours_A": {"N": [1.73]}, "guest_Voronoi_volume_A3": 12.2, "largest_move_of_the_host_A": 0.09, "guest_Bader_charge_e": 0.66, "segregation_energy_eV": -0.47}}, {"form": "in place of Rh, 0.9 Å from the plane", "such_places_per_nm2": 3.0, "r²SCAN": {"site_without_the_guest": {"neighbours": "1 N at a mean 1.98 Å and 9 Rh at a mean 2.68 Å", "Voronoi_volume_A3": 12.9}, "guest_off_that_site_A": 0.4, "guest_to_neighbours_A": {"N": [1.75], "Rh": [2.37, 2.37, 2.57, 2.63, 2.66, 2.67]}, "guest_Voronoi_volume_A3": 12.1, "largest_move_of_the_host_A": 0.25, "guest_Bader_charge_e": 0.69, "segregation_energy_eV": -0.45}}, {"form": "in place of Rh, 3.1 Å from the plane (the roomiest site)", "such_places_per_nm2": 3.0, "r²SCAN": {"site_without_the_guest": {"neighbours": "12 Rh at a mean 2.69 Å", "Voronoi_volume_A3": 13.8}, "guest_off_that_site_A": 0.4, "guest_to_neighbours_A": {"Rh": [2.36, 2.37, 2.41, 2.6, 2.65, 2.66, 2.72, 2.72, 2.78]}, "guest_Voronoi_volume_A3": 13.4, "largest_move_of_the_host_A": 0.11, "guest_Bader_charge_e": 0.0, "segregation_energy_eV": -0.2}}], "lowest_form": {"segregation_energy_eV": {"r²SCAN": -0.93, "PBEsol": -0.61, "RPBE": -1.09}, "agreement": "The methods agree on the sign. In r²SCAN, PBEsol and RPBE the interface binds the guest. They span 0.48 eV, or 44% of the largest."}, "cohesion": {"method": "The cell is parted between its two materials by 13 Å of vacuum, with a dipole correction, and relaxed. The change in the work of separation is the guest's energy on the faces less that in its lowest form at the interface (Rice and Wang's measure), so a positive one strengthens it and a negative one embrittles it. This is ideal brittle parting, with no plasticity, and it matters only as far as the guest gathers there. r²SCAN relaxed 5 of the potential's forms on the faces. The two materials stay joined at the cell's second interface.", "lab_check": "This sort missed its lab check, of the sign of a guest's effect on adhesion. With the guest in the lowest form that counted on either face, r²SCAN (in some cases r²SCAN+rVV10) had the right sign in 12 of 13 cases where it lowers a measured adhesion, and in 6 of 11 where it raises one (3 of 11 before we found values on oxides' faces unsound, and stopped counting them). With the guest kept on the wire's face those were 9 of 13 and 9 of 11. Most of the measurements are loose, and a bare face can be far more reactive than a real one.", "doubts": ["Some of these results are doubtful; see the notes after them."], "with_the_guest_on_the_face_of_the_wire": {"form": "added, 1.6 Å beyond the outermost plane of the face of Rh", "r²SCAN": {"guest_to_neighbours_A": {"Rh": [2.23, 2.23, 2.23]}, "largest_move_of_the_host_A": 0.12, "guest_Bader_charge_e": 0.15, "change_in_work_function_eV": 0.04, "segregation_energy_eV": -1.89}, "change_in_work_of_separation_eV_per_guest": {"r²SCAN": -0.96, "PBEsol": -1.11, "RPBE": -0.71}, "at_this_coverage": {"r²SCAN": {"J_m2": -0.15, "percent_of_the_clean_work": -6.0}}, "agreement": "The methods agree on the sign. In r²SCAN, PBEsol and RPBE it lowers the work of separation of the interface. They span 0.40 eV, or 36% of the largest."}, "with_the_guest_on_the_face_of_the_other_material": {"form": "added, 1.1 Å beyond the outermost plane of the face of TaN", "r²SCAN": {"guest_to_neighbours_A": {"N": [1.75, 1.75, 1.75]}, "largest_move_of_the_host_A": 0.28, "guest_Bader_charge_e": 2.19, "change_in_work_function_eV": -0.32, "segregation_energy_eV": -0.85}, "change_in_work_of_separation_eV_per_guest": {"r²SCAN": 0.08, "PBEsol": -0.27, "RPBE": 0.49}, "at_this_coverage": {"r²SCAN": {"J_m2": 0.01, "percent_of_the_clean_work": 0.5}}, "agreement": "The methods disagree on the sign. In PBEsol it lowers the work of this parting, which isn't the easiest. In r²SCAN and RPBE it raises the work of this parting, which isn't the easiest. They span 0.76 eV, or 155% of the largest."}, "notes_on_the_results": {"doubts": ["In r²SCAN, on the faces, the cell without the guest is magnetic, which may be an artefact.", "So its faces are metastable, and the value of a guest that disturbs them is unsure by up to about 0.6 eV."]}}, "structure": {"about": "The lowest form at the interface, relaxed in r²SCAN, in Å, from the guest outwards. The interface is normal to z.", "cell": [[10.749, 0.0, 0.0], [-5.375, 9.309, 0.0], [-5.375, 3.103, 22.718]], "atoms": "P 0.00 0.00 0.00; Rh -1.39 0.75 -1.62; Rh -1.12 -1.85 0.71; Rh 1.38 0.69 -1.68; Rh 1.09 1.92 0.71; Rh 0.03 -1.65 -1.67; Rh 2.67 -0.21 0.57; Rh -1.49 2.31 0.65; N 0.45 1.33 2.50; Rh -2.81 0.10 0.54; Rh 1.44 -2.51 0.53; N -0.41 -1.52 2.52; Rh -0.04 3.04 -1.59; Rh -2.71 -1.58 -1.59; N 2.42 -0.75 2.47; N -2.52 0.58 2.47; Rh 2.71 -1.67 -1.63; Ta 0.80 -0.33 3.66; Rh -0.04 1.49 -3.80; Rh -1.38 -0.85 -3.81; Rh 1.32 -0.85 -3.84; Ta -1.25 1.81 3.59; Ta -2.07 -1.07 3.60; Rh 2.61 3.05 -1.58; Rh 3.99 0.72 -1.63; Rh -2.76 3.03 -1.59; Rh -1.41 -3.90 -1.58; Rh 3.83 2.24 0.57; Rh -4.09 0.74 -1.64; Rh 1.29 -3.99 -1.61; N -1.67 3.49 2.36; Rh 0.03 4.51 0.64; N 3.32 2.06 2.47; Rh -3.97 -2.31 0.58; N 1.68 -3.64 2.39; Ta 1.64 2.55 3.60; N -3.34 -2.25 2.46; Rh 4.09 -2.48 0.57; Ta 0.00 -3.23 3.59; Rh -4.22 2.31 0.57; Rh 2.67 1.51 -3.84; Rh -2.74 1.49 -3.83; Rh -0.04 -3.19 -3.83; N 1.25 4.21 2.36; Ta 3.70 0.39 3.59; Ta 2.87 -2.46 3.60; N 0.39 1.35 5.10; Rh 5.32 -0.06 0.53; N -0.43 -1.54 5.11; Rh -2.81 4.54 0.68; Rh 1.30 3.81 -3.76; Rh -1.38 3.80 -3.77; Rh 4.00 -0.84 -3.81; Ta -4.13 1.10 3.61; Rh 2.66 -3.18 -3.80; Rh -2.73 -3.17 -3.77; Rh -4.07 -0.84 -3.81; N -2.49 0.62 5.09; N 2.46 -0.80 5.10; Rh 5.36 -1.62 -1.61; N -4.53 2.73 2.47; Rh 4.00 -4.00 -1.58; Ta -0.43 4.68 3.57; N 4.52 -2.91 2.45; N -5.39 -0.09 2.50; Rh -0.03 -0.07 -5.99; Ta -2.91 -3.92 3.59; Ta -3.30 3.98 3.59; N -1.66 3.49 5.06; N 3.29 2.06 5.09; Rh -5.48 3.05 -1.60; N 1.64 -3.67 5.08; N -3.32 -2.26 5.09; Rh 1.30 2.26 -6.00; Rh -1.38 2.26 -6.00; Ta 0.81 -0.33 6.50; Rh 2.67 -0.07 -6.00; Rh 1.32 -2.40 -5.98; Rh -1.39 -2.40 -5.97; Rh -2.72 -0.07 -6.00; N 1.22 4.20 5.07; Rh -4.07 3.81 -3.79; Rh -5.41 1.50 -3.81; Ta -1.25 1.82 6.49; Ta -2.08 -1.05 6.49; Ta 5.77 -1.78 3.60; Ta 1.64 2.54 6.50; Ta -0.01 -3.20 6.50; Rh 5.33 -3.18 -3.78; Rh -5.56 4.70 0.58; N -4.54 2.78 5.09; N -5.39 -0.09 5.09; N 4.53 -2.96 5.08; Ta 3.70 0.39 6.48; Ta 2.88 -2.48 6.49; Rh 4.00 2.26 -6.00; Rh -4.07 2.25 -6.00; Rh 4.01 -2.40 -5.99; Rh -0.04 -4.74 -5.98; Ta -4.14 1.10 6.49; Ta -6.19 3.26 3.59; Rh 6.68 -3.93 -1.56; Ta -0.43 4.68 6.49; Rh 5.35 -0.07 -6.00; N 0.39 1.35 7.91; N -0.44 -1.53 7.90; Rh 2.66 -4.73 -5.98; N 2.45 -0.79 7.88; N -2.49 0.63 7.89; Ta -3.32 3.97 6.49; Rh 1.30 0.71 -8.18; Rh -0.05 -1.64 -8.15; Rh -1.39 0.68 -8.17; Ta -4.98 -1.77 6.48; N -6.64 4.88 2.37; Rh -6.76 3.82 -3.79; Rh -0.03 3.02 -8.16; Rh 2.65 -1.60 -8.16; Rh -2.73 -1.66 -8.16; N -1.66 3.50 7.91; N -3.33 -2.26 7.88; N 1.22 4.20 7.91; Rh 2.68 3.01 -8.17; Rh -2.69 3.04 -8.18; Rh 1.33 -3.94 -8.15; Rh 4.00 0.72 -8.20; Rh -1.36 -3.97 -8.15; Rh -4.04 0.69 -8.20; Rh 6.68 -2.40 -5.98; Rh 5.35 -4.73 -5.99; Rh -8.12 4.68 0.71; Ta 0.79 -0.32 9.38; N -4.54 2.78 7.88; N -5.39 -0.09 7.87; Ta -6.21 3.25 6.48; N 4.53 -2.96 7.89; Ta -1.25 1.82 9.40; Ta -2.08 -1.07 9.37; N -6.62 4.91 5.08; Ta 1.63 2.55 9.40; Rh 4.01 -3.93 -8.17; Rh 5.33 -1.64 -8.19; Ta -0.02 -3.19 9.41; Ta 2.85 -2.46 9.37; Rh -5.37 3.02 -8.16; Ta -4.14 1.10 9.36; N -3.74 5.65 7.90; Rh 1.23 -0.82 -10.33; Rh -0.14 1.47 -10.33; Rh -1.46 -0.91 -10.33; Ta -0.44 4.68 9.40; N 0.40 1.32 10.60; N -0.48 -1.50 10.60; Ta -3.32 3.98 9.38; Ta -4.99 -1.77 9.36; Rh -0.02 -3.19 -10.28; N 2.48 -0.75 10.50; N -2.52 0.58 10.50; Rh 2.65 1.44 -10.45; Rh -2.73 1.49 -10.45; N -7.46 2.07 7.89; Rh 8.02 -4.73 -5.98; Rh 2.67 -3.08 -10.33; Rh 3.98 -0.79 -10.38; N -3.38 -2.25 10.50; Rh 6.69 -3.98 -8.18; N -1.70 3.50 10.60; N -6.62 4.92 7.90; N 1.24 4.23 10.60; Ta -6.20 3.27 9.37; Ta -7.05 0.41 9.36; N -4.53 2.74 10.50; Rh 1.41 -5.45 -10.33; N -5.39 -0.09 10.47; N 4.49 -2.91 10.50; Rh 5.43 1.46 -10.38; Ta -8.28 5.39 6.49; Rh 5.39 -3.19 -10.45; Rh 4.08 -5.41 -10.33; Rh 6.66 -0.92 -10.38; N -3.70 5.67 10.60; N -7.41 2.07 10.50; N -6.62 4.88 10.60; Rh 8.05 -3.30 -10.33; Rh 6.76 -5.63 -10.33; Ta -8.28 5.39 9.38; Rh 9.47 -5.57 -10.33"}, "run_times": ["relaxations with the learned potential PET-MAD, which propose the guest's sites, 3 runs (108 to 187 atoms): 115 to 561 s each on 16 vCPUs (AMD EPYC).", "r²SCAN relaxation, 3 runs (108 to 109 atoms): 135 to 437 s each on 8 vCPUs (AMD EPYC, Intel Xeon).", "r²SCAN single point, with a search for lower electronic states, in the DFT code, 3 runs (108 to 187 atoms): 35 to 323 s each on one H200.", "r²SCAN single point, with a search for lower electronic states, in the DFT code, 8 runs (108 to 187 atoms): 464 to 3,492 s each on 16 vCPUs (AMD EPYC, Intel Xeon).", "PBEsol stresses of the perfect crystal, for its lattice, in the DFT code (1 atoms): 6 s on 16 vCPUs (AMD EPYC).", "PBEsol single point, with a search for lower electronic states, in the DFT code, 2 runs (108 to 187 atoms): 154 to 1,327 s each on 16 vCPUs (AMD EPYC).", "PBEsol single point, with a search for lower electronic states, in the DFT code, 4 runs (108 to 188 atoms): 25 to 65 s each on one H100.", "RPBE stresses of the perfect crystal, for its lattice, in the DFT code (1 atoms): 5 s on 16 vCPUs (AMD EPYC).", "RPBE single point, with a search for lower electronic states, in the DFT code, 2 runs (108 to 187 atoms): 328 to 1,667 s each on 16 vCPUs (AMD EPYC, Intel Xeon).", "RPBE single point, with a search for lower electronic states, in the DFT code, 3 runs (108 to 187 atoms): 24 to 98 s each on one H200.", "r²SCAN relaxation, 12 runs (187 to 188 atoms): 319 to 1,795 s each on 16 vCPUs (AMD EPYC, Intel Xeon).", "r²SCAN single point, with a search for lower electronic states, in the DFT code, in which at least one calculation stopped for want of memory, 2 runs (187 atoms): 108 to 3,490 s each on 16 vCPUs (AMD EPYC).", "r²SCAN single point, with a search for lower electronic states, in the DFT code (187 atoms): 1,960 s on 32 vCPUs (Intel Xeon).", "PBEsol single point, with a search for lower electronic states, in the DFT code, 2 runs (187 atoms): 56 to 89 s each on one H200.", "r²SCAN relaxation (187 atoms): 23 s on one H200.", "r²SCAN relaxation, 6 runs (187 to 188 atoms): 24 to 40 s each on one H100.", "r²SCAN single point, with a search for lower electronic states, in the DFT code, 4 runs (187 to 188 atoms): 261 to 283 s each on one H100.", "RPBE single point, with a search for lower electronic states, in the DFT code, 3 runs (187 to 188 atoms): 71 to 127 s each on one H100."]}